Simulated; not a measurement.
{"formula": "Ca3Cu6Al2", "space_group": "Im-3m", "property": "optical response and colour of a metal", "method": {"name": "r²SCAN", "program": "dft", "known_error": "In our tests on 21 metals, its reflectance near 633 nm missed the measured one by 4 percentage points in the median, but by 19 to 28 in copper, TiN and AuAl₂, and in an earlier test by 38 in VN."}, "notes": ["The spectrum is that of independent particles, without local fields or spin–orbit coupling. The free electrons' damping isn't calculated, but taken as 0.1 eV. The transitions between bands are smeared by 0.1 eV, and their lifetimes, which would smooth peaks and dips, are left out.", "A reflectance is a flat surface's at normal incidence, and the colour is that of its mirror reflection in daylight. They and ε are means over polarisations. The film is free-standing and has that mean ε, and the sunlight is AM1.5G. The sphere is far smaller than the wavelength, and a value for a range is a mean over photon energy. The dip is the lowest clear local minimum from 390 to 750 nm, and its place is only rough.", "r²SCAN puts the filled d bands of Cu too high, so any transitions from them begin too low, in a true metal by some tenths of an eV.", "The lowest plasmon is taken as the first energy at which ε₁ rises through zero with an ε₂ under 2, or under 5 if that zero is sharp. The strongest peak of energy loss can lie far higher. Over 8 eV ε₁ often grazes zero, so the plasmon can be many eV wide, and another zero could have counted. Its energy hasn't been tested against measurement."], "structure": {"cell": {"a": 9.222}, "sites": [["Ca", "12e", 0.2913, 0, 0], ["Cu", "24h", 0, 0.3277, 0.3277], ["Al", "8c", 0.25, 0.25, 0.25]], "relaxed_in": "r²SCAN", "starting_structure": "a calculated one from the Alexandria database"}, "values": {"unscreened_plasma_energy_of_free_electrons_eV": 4.23, "lowest_plasmon_eV": 12.28, "interband_onset_eV": null, "reflectance_percent": {"450 nm": 47, "550 nm": 60, "633 nm": 70, "650 nm": 70}, "permittivity_at_633_nm": {"ε1": -11, "ε2": 11}, "dip_in_reflectance": {"wavelength_nm": 420, "reflectance_percent": 45}, "interband_ε2": {"0.5 eV": 64, "0.75 eV": 41, "1 eV": 25, "1.25 eV": 21, "1.5 eV": 22, "2 eV": 9.9, "3 eV": 8.2, "5 eV": 4.5}, "plasmonic_quality_−ε1/ε2_at_633_nm": 1.0, "colour_CIELAB": {"L*": 82, "a*": 2, "b*": 12, "C*": 13}, "sunlight_absorbed_by_an_opaque_piece_percent": 33, "daylight_through_a_10_nm_film_percent": 40, "absorption_of_a_small_sphere_in_water_um2_per_um3": {"400 to 700 nm": 28, "700 to 1350 nm": 5.0}, "mean_interband_ε2_from_800_to_2500_nm": 32}, "ground_state": {"method": "r²SCAN", "program": "dft", "energy_above_hull_meV_per_atom": 48, "magnetic_order": "none"}, "notes_on_the_results": {"notes": ["With the transitions between bands, the lowest plasmon lies at 12.28 eV, where the mean ε₁ rises through zero and ε₂, with the free electrons' part, is 0.68.", "Up to 8 eV, the mean ε₂ of the transitions between bands has a local peak of 5.0 at 5.2 eV. It is already over 1 at 0.3 eV, the lowest energy that is looked at, so no onset is given. A clear window, in which it stays under 1 just above the plasmon, is looked for only where the plasmon lies under 5 eV.", "Between 0.5 and 5 eV, a small sphere of it in water absorbs with its most prominent peak at 4.64 eV, where its cross-section for each volume is 103 μm² per μm³ and ε is −1.6 + 3.9i. The sphere's plasmon needs ε₁ near −3.5 and a small ε₂."]}, "run_times": {"this_property": ["r²SCAN single point with independent-particle optics (22 atoms, 6×6×6 k-mesh, 296 bands, k·p interpolation between the k-points): 2.7 min on 4 vCPUs (Intel Xeon)."]}}